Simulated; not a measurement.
{"formula": "Rb2H7P3O9", "space_group": "P-1", "property": "spin–orbit splittings at the band edges", "method": {"name": "r²SCAN with spin–orbit coupling", "program": "dft", "known_error": "In our tests on 11 semiconductors with no atom heavier than tellurium, r²SCAN's split-off energies were typically 5% under the measured ones (in Carrier and Wei, arXiv:cond-mat/0403409), while its gaps are usually too narrow, and its spin splittings have had only one test against measurement (Sakano et al., arXiv:1205.3005)."}, "notes": ["The bands, and so the gap, were made self-consistent with spin–orbit coupling, with no atom moved.", "The crystal has an inversion, which with time reversal keeps every level twofold, so no band's spins are split.", "Coordinates of k are in the reciprocal axes of the conventional cell.", "The remaining notes are on the crystal's structure and ground state.", "The gap in r²SCAN is typically 20 to 30% too narrow, by our tests."], "values": {"r²SCAN_gap_without_the_coupling_eV": 7.05, "r²SCAN_gap_with_the_coupling_eV": 7.05, "valence_top_at": "zone-boundary point k = (0, 0.5, 0)", "conduction_bottom_at": "Γ", "valence_spin_splitting_meV": 0, "valence_spin_splitting_coefficient_α_eV_Å": 0, "conduction_spin_splitting_meV": 0, "conduction_spin_splitting_coefficient_α_eV_Å": 0}, "structure": {"cell": {"a": 7.783, "b": 8.731, "c": 9.32, "alpha": 79.57, "beta": 67.25, "gamma": 88.53}, "sites": [["Rb", "2i", 0.0921, 0.0772, 0.1504], ["Rb", "2i", 0.1951, 0.5935, 0.0966], ["H", "2i", 0.148, 0.5952, 0.5001], ["H", "2i", 0.2466, 0.9119, 0.4248], ["H", "2i", 0.1978, 0.2552, 0.6353], ["H", "2i", 0.347, 0.2856, 0.2635], ["H", "2i", 0.4264, 0.5065, 0.664], ["H", "2i", 0.4296, 0.9068, 0.622], ["H", "2i", 0.4568, 0.8265, 0.2208], ["P", "2i", 0.0306, 0.7217, 0.512], ["P", "2i", 0.3525, 0.359, 0.7527], ["P", "2i", 0.4448, 0.8955, 0.7684], ["O", "2i", 0.0044, 0.2414, 0.6389], ["O", "2i", 0.1347, 0.3172, 0.3333], ["O", "2i", 0.1472, 0.8595, 0.5268], ["O", "2i", 0.1799, 0.3721, 0.893], ["O", "2i", 0.2577, 0.9048, 0.8961], ["O", "2i", 0.3289, 0.2612, 0.6363], ["O", "2i", 0.4027, 0.9849, 0.2536], ["O", "2i", 0.4831, 0.2738, 0.1993], ["O", "2i", 0.4823, 0.7126, 0.206]], "relaxed_in": "r²SCAN", "starting_structure": "a measured one from the Crystallography Open Database"}, "ground_state": {"method": "r²SCAN", "program": "dft", "energy_above_hull_meV_per_atom": 19, "magnetic_order": "none"}, "notes_on_the_results": {"notes": ["Without the coupling, neither edge is a threefold level that lies clear of the other bands, so no split-off energy is given."]}, "run_times": {"this_property": ["r²SCAN+SOC single point with band energies (42 atoms, 18 k-points, with a search for the band edges over many further k-points): 28 s on 16 vCPUs (AMD EPYC)."]}}